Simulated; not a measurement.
{"formula": "AgSbS", "space_group": "Pnma", "property": "orbital make-up of the electronic states", "method": {"name": "r²SCAN+rVV10, with Löwdin's projections of the states", "program": "our DFT code", "known_error": "In our tests on 61 crystals, our DFT code and VASP agreed within 0.05 eV on a centre and 1 point on a share nine times in ten, but another choice of orbitals often changes a share by 10 to 60% of itself, and typically moves a centre by 0.1 eV, or by 0.3 for an early metal's d and 0.7 for a metal's p."}, "notes": ["Our DFT code projects the states on free atoms' orbitals, made orthogonal by Löwdin's method, and our own script averages over energy, so counts and shares are approximate.", "A shell's centre is the mean energy of the middle 80% of its filled states, over all its element's atoms, and its marks are the means around their 10% and 90% points. Its count includes its share of the bonds, so a formally empty shell has one too.", "Energies are from the valence-band top, and states are counted down to −12 eV, or −17 for Sb 5s, Sb 5p and S 3p. A shell may have gaps between its marks, so its centre is a mean and needn't be a level. Weight in a distant band can pull a mark far out, and the centre too.", "The shares of the highest filled and the lowest empty state are means over any states that are degenerate with them. Those within 0.3 eV can differ, since a flatter band nearby can outweigh that state.", "The rest of the states lies in shells that aren't named, such as most elements' outer s, or in no orbital, as between the atoms. Most metals' empty p shells aren't projected on, so their neighbours' counts and shares take in part of that weight.", "These states are calculated without spin–orbit coupling, which would split Sb 5p, and could mix or swap the make-up of the band edges.", "The remaining notes are on the crystal's structure and ground state.", "The ground state's two gaps alone don't show whether spin–orbit coupling has inverted the bands.", "r²SCAN+rVV10 puts Cu's and Ag's filled d levels too high, so such a compound's gap is typically 0.6 to 1.1 eV too narrow, and can close."], "values": {"filled_shells": {"Ag 4d": {"electrons_per_atom": 9.8, "centre_eV": -4.18, "lower_mark_eV": -5.4, "upper_mark_eV": -2.4}, "Sb 5s": {"electrons_per_atom": 1.7, "centre_eV": -9.65, "lower_mark_eV": -13.3, "upper_mark_eV": -4.1}, "Sb 5p": {"electrons_per_atom": 3.0, "centre_eV": -3.91, "lower_mark_eV": null, "upper_mark_eV": -1.3}, "S 3p": {"electrons_per_atom": 4.8, "centre_eV": -3.8, "lower_mark_eV": -6.1, "upper_mark_eV": -1.3}}, "shares_within_0.3_eV_of_the_valence_band_top_percent": {"S 3p": 46, "Sb 5p": 26, "Ag 4d": 21, "Sb 5s": 2, "the rest": 5}, "shares_within_0.3_eV_of_the_conduction_band_bottom_percent": {"Sb 5p": 57, "S 3p": 15, "Sb 5s": 4, "Ag 4d": 3, "the rest": 21}, "shares_of_the_highest_filled_state_percent": {"S 3p": 57, "Ag 4d": 23, "Sb 5p": 18, "the rest": 2}, "shares_of_the_lowest_empty_state_percent": {"Sb 5p": 55, "S 3p": 14, "Ag 4d": 4, "Sb 5s": 3, "the rest": 24}}, "structure": {"cell": {"a": 12.358, "b": 4.201, "c": 6.147}, "sites": [["Ag", "4c", 0.1783, 0.25, 0.0322], ["Sb", "4c", 0.0155, 0.25, 0.3434], ["S", "4c", 0.3328, 0.25, 0.3035]], "relaxed_in": "r²SCAN+rVV10", "starting_structure": "a calculated one from the Alexandria database"}, "ground_state": {"method": "r²SCAN+rVV10", "program": "our DFT code", "energy_above_hull_meV_per_atom": 72, "magnetic_order": "none"}, "notes_on_the_results": {"notes": ["Part of Sb 5p lies far down, among the s bands, which pull its lower mark down to −8.7 eV, so that isn't given as a value."]}, "run_times": {"this_property": ["Our DFT code, r²SCAN+rVV10 single point with density of states (12 atoms, 105 k-points, 585-point k-mesh for the density of states): 26 s on 16 vCPUs (AMD EPYC)."]}}